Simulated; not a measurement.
{"formula": "Zr3Co3Ge3H2", "space_group": "P-62m", "property": "Bader charges", "method": {"name": "r²SCAN, with Bader's analysis of the density", "program": "our DFT code", "known_error": "In our tests on over 100 crystals, our DFT code's and VASP's mean charges of an element differed by 0.01 e in the median, and by about 0.3 e at most, in perchlorates, where our DFT code's match a calculation with all the electrons."}, "notes": ["A Bader charge is not an oxidation state: in a salt it's usually smaller, and in an alloy it also counts how the atoms share the space.", "Our own script averages the atoms' charges, and gives any maximum of the density on a bond between two like atoms of a non-metal or metalloid to those atoms.", "Electrons between the atoms, as in an electride, count as an atom's unless the density has a maximum there."], "caution": "The crystal's structure or ground state is in some doubt; see the notes after the results.", "structure": {"cell": {"a": 6.719, "c": 3.623}, "sites": [["Zr", "3f", 0.3895, 0, 0], ["Co", "1a", 0, 0, 0], ["Co", "2d", "1/3", "2/3", 0.5], ["Ge", "3g", 0.7359, 0, 0.5], ["H", "2c", "1/3", "2/3", 0]], "relaxed_in": "r²SCAN", "starting_structure": "a calculated one, made by putting other elements into a structure from the Materials Project or the Crystallography Open Database and relaxing it with the learned potential PET-OMat"}, "values": {"mean_charges_e": {"Zr": 1.62, "Co": -0.63, "Ge": -0.64, "H": -0.54}, "mean_basin_volumes_Å3": {"Zr": 13.0, "Co": 13.5, "Ge": 17.8, "H": 4.3}}, "ground_state": {"method": "r²SCAN", "program": "our DFT code", "energy_above_hull_meV_per_atom": 14, "magnetic_order": "antiferromagnetic"}, "notes_on_the_results": {"notes": ["The remaining notes are on the crystal's structure and ground state.", "DFT often gives a metal weak moments that the real one lacks, so this one's may not be real."]}, "run_times": {"this_property": ["Our DFT code, r²SCAN single point with Bader charges, 2 runs (22 atoms, 448 k-points, spin-polarised): 57 to 60 s each on 16 vCPUs."]}}